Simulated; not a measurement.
{"formula": "Zn2Si2SbAs3", "space_group": "C2", "property": "dielectric response", "method": {"name": "r²SCAN perturbation theory, at 0 K", "program": "dft", "known_error": "In our tests against measurements, in r²SCAN, electronic permittivities of main-group and closed-shell compounds were typically 4% too high (65 crystals), and static ones under 20 were 4% off (85, mostly measured at room temperature)."}, "notes": ["In our tests on crystals that have gaps under 1.5 eV and no Pb or Bi, the electronic permittivity was up to 40% off.", "The indices and the reflectance, at normal incidence, hold well below the gap and above the vibrations, and the polarisability is by Clausius and Mossotti's relation. A single permittivity is a mean over directions, and the single index and the reflectance follow from the mean electronic permittivity. The principal indices are listed lowest first, and the birefringence is their spread.", "Tensors have x along a and y in the plane of a and b, and a Born tensor is that of the atom at its site's listed position, with a row for each direction of the field. An element's sites are numbered in the structure's order.", "The listed frequencies are harmonic, at Γ and transverse, with each degenerate set given once. Stability away from Γ wasn't calculated.", "The static permittivity is for a cell that keeps its shape, so it leaves out any part from a piezoelectric strain.", "The values leave out spin–orbit coupling."], "caution": "Some of these results are doubtful; see the notes after them.", "values": {"static_permittivity": 13.5, "electronic_permittivity": 12.1, "ionic_permittivity": 1.49, "refractive_index": 3.47, "principal_refractive_indices": [3.42, 3.464, 3.533], "birefringence": 0.113, "reflectance_below_the_gap": 0.306, "electronic_polarisability_Å3_per_formula_unit": 34.4, "static_permittivity_tensor": [[13.9, 0, -0.1], [0, 13.6, 0], [-0.1, 0, 13.2]], "electronic_permittivity_tensor": [[12.5, 0, 0], [0, 12.0, 0], [0, 0, 11.7]], "born_charges_e": [{"site": "Zn", "mean": 1.77, "tensor": [[1.61, 0.05, -0.12], [0.04, 1.87, 0.03], [-0.08, -0.12, 1.82]]}, {"site": "Si", "mean": 1.65, "tensor": [[1.78, -0.08, 0.05], [0.09, 1.61, -0.28], [-0.04, -0.01, 1.54]]}, {"site": "Sb", "mean": -1.2, "tensor": [[-1.41, 0, 0.19], [0, -1.15, 0], [0.1, 0, -1.03]]}, {"site": "As1", "mean": -1.95, "tensor": [[-2.19, 0, -0.1], [0, -1.77, 0], [-0.09, 0, -1.88]]}, {"site": "As2", "mean": -1.84, "tensor": [[-1.59, -0.08, 0.02], [0.02, -2.02, 0.05], [0.11, -0.08, -1.91]]}], "infrared_active_frequencies_cm-1": [74, 75, 104, 106, 118, 127, 183, 184, 191, 199, 207, 218, 219, 228, 237, 358, 359, 363, 377, 383, 383], "permittivity_that_each_adds": [0.0, 0.01, 0.01, 0.01, 0.05, 0.05, 0.02, 0.01, 0.18, 0.1, 0.02, 0.1, 0.14, 0.01, 0.17, 0.06, 0.02, 0.15, 0.08, 0.19, 0.1], "other_optical_frequencies_cm-1": [], "highest_polar_longitudinal_frequency_cm-1": 392}, "structure": {"cell": {"a": 12.498, "b": 5.71, "c": 5.738, "beta": 116.67}, "sites": [["Zn", "4c", 0.1306, 0, 0.8673], ["Si", "4c", 0.1291, 0.5255, 0.3906], ["Sb", "2a", 0, 0.2702, 0], ["As", "2b", 0, 0.755, 0.5], ["As", "4c", 0.2499, 0.2658, 0.7359]], "relaxed_in": "r²SCAN", "starting_structure": "a calculated one, made by putting other elements into a structure from the Materials Project or the Crystallography Open Database and relaxing it with the learned potential PET-OMat"}, "ground_state": {"method": "r²SCAN", "program": "dft", "energy_above_hull_meV_per_atom": 32, "magnetic_order": "none"}, "notes_on_the_results": {"notes": ["The k-mesh may be coarse for the vibrations. It wasn't refined further, since a small error in their forces would change the static permittivity by under 4%.", "The least direct gap is only 1.03 eV in r²SCAN, whose gaps are usually too narrow, so the electronic permittivity and the figures that follow from it may be too large. In our tests r²SCAN's ε∞ was 7% above measurement in GaAs, but 29% in Cu₂O, whose band edge has d states.", "Of the 1.49 that the ions add to the mean permittivity, 0.19 comes from the vibration at 383 cm⁻¹ (kinetic energy 80% Si and 18% As), 0.18 from that at 191 cm⁻¹ (60% Zn and 31% As) and 0.17 from that at 237 cm⁻¹ (61% As and 38% Zn). The polar vibrations' mean frequency, weighted by what each adds and taken over inverse squares, is 226 cm⁻¹. That leaves out those under 118 cm⁻¹, which together add only 0.03.", "The lowest optical vibration's kinetic energy is 47% Zn, 32% As and 18% Sb, and the highest one's 86% Si and 13% As.", "The remaining notes are on the crystal's structure and ground state.", "Without spin–orbit coupling, a narrow gap in r²SCAN of a compound of Sb, Te, Hg or Tl can be too wide as well as too narrow."]}, "run_times": {"this_property": ["r²SCAN DFPT Γ-point phonons, permittivity and Born charges with their ground state (8 atoms, 128 k-points, 432-point k-mesh for the density and further k-points of its own for the field's response): 4.8 min on 16 vCPUs (AMD EPYC)."]}}